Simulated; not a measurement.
{"formula": "CoAu2(CN)8·8H2O", "space_group": "P-1", "property": "band gap and magnetic moments under pressure", "method": {"name": "r²SCAN+rVV10, from cells of slightly less and more volume with the shape and atoms relaxed, at 0 K", "program": "dft", "known_error": "In our tests of r²SCAN on nine mostly stiff crystals without moments, the gap's dE/d ln V was on average 1.0 eV from the measured one and its dE/dP 7 meV per GPa, though a soft crystal's error per GPa can be many times that, and those tests say nothing of a magnet's slopes."}, "notes": ["Its molecules, chains or layers are only weakly bound to one another, so the modulus, and any slope per GPa, is rough.", "The slopes leave out spin–orbit coupling, which can change them.", "The remaining notes are on the crystal's structure and ground state.", "Without a U, the gap in r²SCAN+rVV10 of a compound with moments on an open d shell can be several times too narrow.", "r²SCAN+rVV10 can choose the wrong magnetic order, or give one to a crystal that really has none."], "caution": "Some of these results are doubtful; see the notes after them.", "values": {"gap_slope_with_pressure_meV_per_GPa": -18.1, "gap_slope_with_log_volume_eV": 0.32, "least_direct_gap_slope_with_log_volume_eV": 0.28, "log_moment_slope_with_log_volume": -0.04, "hydrostatic_bulk_modulus_GPa": 17.4}, "structure": {"cell": {"a": 6.378, "b": 8.295, "c": 10.093, "alpha": 93.16, "beta": 105.59, "gamma": 99.5}, "sites": [["Co", "1a", 0, 0, 0], ["Au", "1f", 0.5, 0, 0.5], ["Au", "1g", 0, 0.5, 0.5], ["C", "2i", 0.0069, 0.4232, 0.6842], ["C", "2i", 0.1003, 0.7294, 0.5917], ["C", "2i", 0.3198, 0.0076, 0.3063], ["C", "2i", 0.4512, 0.2233, 0.5518], ["O", "2i", 0.0159, 0.2532, 0.0335], ["O", "2i", 0.2564, 0.035, 0.9129], ["O", "2i", 0.3991, 0.4489, 0.1637], ["O", "2i", 0.4131, 0.7039, -0.0002], ["N", "2i", 0.0168, 0.3823, 0.7926], ["N", "2i", 0.1575, 0.8618, 0.6465], ["N", "2i", 0.2174, 0.0123, 0.1939], ["N", "2i", 0.4256, 0.3533, 0.5827], ["H", "2i", 0.0173, 0.3016, 0.9462], ["H", "2i", 0.1476, 0.3186, 0.1023], ["H", "2i", 0.2304, -0.003, 0.8158], ["H", "2i", 0.264, 0.7295, 0.9718], ["H", "2i", 0.3841, 0.1275, 0.9414], ["H", "2i", 0.4048, 0.6188, 0.0635], ["H", "2i", 0.4722, 0.4955, 0.2589], ["H", "2i", 0.4993, 0.3913, 0.1281]], "relaxed_in": "r²SCAN+rVV10", "starting_structure": "a measured one from the Crystallography Open Database"}, "ground_state": {"method": "r²SCAN+rVV10", "program": "dft", "energy_above_hull_meV_per_atom": 293, "band_gap_eV": 1.9, "band_gap_with_spin_orbit_eV": 1.89, "magnetic_order": "ferromagnetic", "kind_of_order_is_decided_in_this_method": false}, "notes_on_the_results": {"notes": ["With 2% less and more volume (steps of 0.02 in ln V), and the shape and atoms relaxed, in the same magnetic order, the pressure changes by +0.37 and −0.33 GPa, which is a bulk modulus of 17.4 GPa. Each 1% of volume changes a by 0.62%, b by 0.30% and c by 0.27%, and the angles too.", "The r²SCAN+rVV10 gap changes by −6 meV when squeezed and by +6 meV when stretched, so dE/d ln V is 0.32 eV and dE/dP is −18.1 meV per GPa.", "The least direct gap changes by −6 meV when squeezed and by +6 meV when stretched, so its dE/d ln V is 0.28 eV and its dE/dP is −16.2 meV per GPa.", "The integral of the spin density's size, which is 0.07 μB per atom, changes by +0.07% when squeezed and by −0.07% when stretched, so d ln m/d ln V is −0.04. The net moment doesn't change.", "A slope of under 1 eV in the volume is within the method's error, so even its sign is unsure.", "The remaining notes are on the crystal's structure and ground state.", "Its volume ends 6% smaller than in the measured structure from which it began. The calculation leaves out thermal and zero-point expansion.", "The magnetic order is undecided, since the lowest states are too close to rank with confidence."]}, "run_times": {"this_property": ["r²SCAN+rVV10 relaxation in a fixed cell, 11 runs (43 atoms, 90 k-points, spin-polarised): from 51 s (1 step) to 2.6 min (5 steps) on 16 vCPUs (AMD EPYC), summing to 21 min.", "r²SCAN+rVV10 single point with band energies, 3 runs (43 atoms, 90 k-points, bands at 82 k-points, spin-polarised): 73 to 77 s each on 16 vCPUs (AMD EPYC), summing to 3.8 min.", "Together these used 6.5 vCPU-hours."]}}